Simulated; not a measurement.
{"fragment": "C2H5", "formula": "C2H5", "covered_by": "cymene*, 1 in the cell, or 0.6 a nm²", "abbreviations": {"cymene": "p-cymene, C10H14"}, "face": "Ru(0001)", "about": "Part of a network of reactions for the thermal atomic layer deposition of Ru on itself. The slab was cut from the crystal at rev-vdW-DF2's lattice (a = 2.711, c = 4.276 Å), and is 6.4 Å thick, with its lowest 50% of atoms held. In rev-vdW-DF2's tests of this slab with Cl, CO and an adatom, a finer k-mesh than the energies' moved an energy of adsorption by up to 0.01 eV (0.5%), a wider cell (where the site was the same) by 0.01 eV (0.6%), and more held layers by 0.07 eV (3.3%), where the percentages are of those energies' mean size.", "method": "Plane-wave PAW DFT in our DFT code. rev-vdW-DF2 made the structures and vibrations, from starts that learned potentials proposed, and r²SCAN+rVV10, optB88-vdW and RPBE are single points on those structures. optB88-vdW is close kin to rev-vdW-DF2, so their agreement shows little. RPBE has no dispersion, so it binds large fragments too weakly, to the slab and to each other. A star marks what is adsorbed. Energies are electronic, with no zero-point energy unless they say so. PET-MAD ran with D3 dispersion. The slab is Ru100, with its lowest 50 atoms held, in a cell of 1.59 nm² by 25 Å, with a dipole correction. Its k-mesh is 2×2 shifted for structures and 3×3 shifted for energies, which are extrapolated from a Gaussian smearing of 0.2 eV. Each energy had a search for lower electronic states. rev-vdW-DF2's also tested for a magnet, and the other methods have spin only where it found one. In a bond or a structure the slab's atoms are marked (s) and the layer's (l), and z is from the slab's highest atom under the layer alone. Atoms count as bonded within 1.22 times the sum of their covalent radii plus 0.1 Å, and hollows of different stacking aren't told apart. Wavenumbers are with the slab held still, so by the reduced mass the stretch of a bond to one of its atoms is too low, by up to about half where that atom is much the lighter. The layer is held still too, so the stretch of a heavy atom's bond to one of its light atoms can be several times too low. The layer's copies are spectators, and whatever the equation names is added to them. Every structure has that same count, which stay whole on the slab but are arranged anew, and its energy is taken against the layer alone, as its own search arranged it, which needn't be the lowest way. What is added can squeeze the spectators into the rest of a small cell, which can cost more than on a wide face at this coverage. Only a metal atom that is added, bare or in a complex, may bond to spectators, and not if one of its ligands is their like. Any other bond to one counts as another species, and so as another step. Whether such a layer would form, or last at a process's temperature, isn't tested here.", "the_layer_alone_in_rev-vdW-DF2": {"copies_by_their_bonds": {"C to 1 Ru (×5); H to 1 Ru": 1}}, "known_errors": ["Against 9 binding energies of H, O and small molecules on Ru, Rh and Ir, derived from measurements, the mean absolute error was 0.33 eV (29% of the mean size) in rev-vdW-DF2, 0.49 (43%) in r²SCAN+rVV10, 0.33 (29%) in optB88-vdW and 0.29 (25%) in RPBE. In rev-vdW-DF2, all of them were too strong. RPBE's error is mostly that of NH₃ and two alkanes, which it binds too weakly or not at all. In rev-vdW-DF2, 7 differences between them of over 0.2 eV (0.61 on average) were 25% off, and 100% had the right sign. So rev-vdW-DF2 missed our pass mark (0.2 eV and 25%, with differences under 50% off and 85% right in sign). Trends between faces are barely tested. No measured case had a halogen, a precursor or a large ligand, or was on Mo or a compound.", "That check is of clean faces. Among spectators only two values were checked, water's binding among O on Ru and CO's barrier to burning among O on Rh (with 0.44 of a layer, against the measured 0.5), and the mean absolute error was 0.18 eV (20% of the mean size) in rev-vdW-DF2, 0.33 (37%) in r²SCAN+rVV10, 0.18 (21%) in optB88-vdW and 0.27 (30%) in RPBE. These are too few for a pass.", "A lower arrangement may exist. A fragment that is no step's reactant has seldom had such a start.", "Of 161 random states and tops on covered faces, a search twice as long from another seed found one lower by over 0.1 eV for 29 (18%), by 1.12 eV at most, and only a higher one for 25. It found one for 1 of the 2 that had none.", "In 14 random cases with no spin in the narrower cells, VASP's r²SCAN+rVV10 gave the saddles' heights over their two ends within 0.008 eV of this program's on average (1.0% of their mean size), and 0.04 eV at worst."], "search": "The learned potential PET-MAD relaxed 73 starts, and then 32 changes to the lowest. Some were set aside, as it broke up (2 starts); it bonded to a spectator (2 starts); a spectator broke up (2 starts). Another learned potential relaxed the lowest again. DFT relaxed 4 of the proposed structures.", "reaction": "2 CH4(g) → C2H5* + 1.5 H2(g)", "its_energy_eV": {"covered": {"rev-vdW-DF2": 0.82, "r²SCAN+rVV10": 0.82, "optB88-vdW": 0.89, "RPBE": 1.75, "range": "0.93 eV, 87% of their mean size (0.07 eV without RPBE)", "signs": "agree"}, "clean": {"rev-vdW-DF2": 0.74, "r²SCAN+rVV10": 0.72, "optB88-vdW": 0.82, "RPBE": 1.64}}, "rise_from_the_clean_face_eV": {"rev-vdW-DF2": 0.08, "r²SCAN+rVV10": 0.1, "optB88-vdW": 0.06, "RPBE": 0.11, "range": "0.05 eV, of values near zero (0.04 eV without RPBE)", "signs": "agree"}, "in_rev-vdW-DF2": {"bonded": "C to 3 Ru; H to 1 Ru (×2)", "bonded_on_the_clean_face": "C to 3 Ru; H to 1 Ru (×2)", "bonds_to_the_slab_Å": {"C1–Ru(s)": [2.17, 2.37, 2.38], "H2–Ru(s)": [1.94], "H3–Ru(s)": [1.95]}, "own_bonds_Å": {"C1–H2": 1.16, "C1–H3": 1.16, "C1–C4": 1.54, "C4–H5": 1.1, "C4–H6": 1.1, "C4–H7": 1.1}, "bader_charge_e": -0.29, "bader_charges_e": {"C1": -0.3, "H2": -0.03, "H3": -0.03, "C4": 0.04, "H5": -0.0, "H6": 0.01, "H7": 0.01}, "work_function_eV": {"the_layer_alone": 4.25, "with_it": 4.04}, "wavenumbers_cm-1": "82 133 201 203 307 343 594 945 969 975 1148 1333 1340 1362 1427 1429 2286 2302 2906 2982 3015", "to_the_nearest_spectators_Å": ["H7–H(l) 2.81"], "structure_Å": "C1 0.00 0.00 1.67; H2 -0.89 0.73 1.83; H3 0.90 0.71 1.84; C4 -0.02 -0.87 2.94; H5 0.00 -0.25 3.85; H6 0.86 -1.54 2.96; H7 -0.92 -1.50 2.97; Ru(s) -1.36 0.91 -0.05; Ru(s) 0.00 -1.38 -0.01; Ru(s) 1.37 0.91 -0.04; H(l) -1.60 -4.22 2.76"}, "notes": ["Some of the clean face's values are from a cell of another width."], "run_times": ["a search for a fragment's layers with the learned potential PET-MAD (244 atoms): 3,726 s on 16 vCPUs (AMD EPYC).", "anneals by molecular dynamics, and relaxations with a learned potential, and not DFT (124 atoms): 136 s on one shared H100.", "relaxations with a learned potential, and not DFT, 2 runs (124 to 131 atoms): 2 to 3 s each on one shared H100.", "rev-vdW-DF2 relaxation of a slab in our DFT code, 9 runs (124 to 131 atoms): 217 to 526 s each on 16 vCPUs (AMD EPYC, Intel Xeon).", "a run of our DFT code that needed more memory (124 atoms): 637 s on 16 vCPUs (AMD EPYC).", "rev-vdW-DF2 single point on a slab in our DFT code, with a search for lower electronic states (124 atoms): 344 s on 32 vCPUs (AMD EPYC).", "a search for a fragment's poses with the learned potential PET-MAD (107 atoms): 191 s on 16 vCPUs (AMD EPYC).", "a search for a fragment's poses among spectators with the learned potential PET-MAD (131 atoms): 513 s on 16 vCPUs (AMD EPYC).", "r²SCAN+rVV10 single point on a slab in our DFT code, with a search for lower electronic states, 2 runs (124 to 131 atoms): 345 to 438 s each on 16 vCPUs (AMD EPYC).", "optB88-vdW single point on a slab in our DFT code, with a search for lower electronic states, 2 runs (124 to 131 atoms): 95 to 361 s each on 16 vCPUs (AMD EPYC, Intel Xeon).", "RPBE single point on a slab in our DFT code, with a search for lower electronic states, 2 runs (124 to 131 atoms): 77 to 107 s each on 16 vCPUs (AMD EPYC).", "rev-vdW-DF2 single point on a slab in our DFT code, with a search for lower electronic states, 2 runs (124 to 131 atoms): 85 to 747 s each on 16 vCPUs (AMD EPYC).", "rev-vdW-DF2 force constants of an adsorbate by finite differences in our DFT code, 2 runs (131 atoms): 968 to 1,532 s each on 16 vCPUs (AMD EPYC, Intel Xeon)."]}